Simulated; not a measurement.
{"material": "TiN(001) on AlN(11−20) (wurtzite structure)", "family": "metal films on covalent crystals", "design": {"metal": "TiN(001)", "substrate": "AlN(11-20)"}, "interface": "TiN(001) on AlN(11−20) (wurtzite structure)", "metal_structure": "rock salt", "model": "A clean film on a clean face, at 0 K. It is strained to a common cell with at least six of its atoms to a layer, and never to a smaller one or a multiple of that, even where the two lattices match, so it usually meets the face at many different sites. The work of adhesion is the work to part them, or twice the metal's surface energy if that is less. The contact angle follows from it by the Young–Dupré equation.", "method": "r²SCAN+rVV10 with PAW at 450 eV, in the DFT code. The learned potential PET-MAD searched for the face's reconstruction and the film's placing, and DFT relaxed the lowest that it found, with the ceramic's lower half held and the film's outer layers rigid. There is no dipole correction. Each material's crystal and surface energy, and an insulator's band edges, were calculated once beforehand, and aren't among this design's timed runs.", "check_against_measurements": {"summary": "This method failed its check. The work of adhesion was compared with published wetting, mostly read at second hand. Nearly all is of liquid drops, whose works were divided by 0.78, the median ratio of the liquids' measured tensions to the calculated surface energies. On 27 pairs, changes were 0.65 J/m² off, where 0.45 was allowed and predicting none gives 0.61, and the values were 0.7 J/m² too high on average, perhaps because the measured faces were oxidised. Changes of metal on one crystal were 0.44 off, against 0.70, and changes of crystal 0.92, against 0.36. The angle was not scored, and the height and the barrier are unchecked. Only six of the listed crystals were compared, and no film of Sb, Bi or a compound.", "properties": {}}, "warnings": ["The film is perfectly ordered, and none of its elements is let gather at a face. Its contact angle is only formal."], "work_of_adhesion_J_per_m2": 1.3, "work_to_part_J_per_m2": 1.3, "work_to_part_before_sides_relax_J_per_m2": 2.44, "work_to_part_by_PET_MAD_J_per_m2": 0.84, "given_back_as_sides_relax_J_per_m2": {"film": 0.59, "ceramic": 0.56}, "contact_angle_degrees": 106, "metal_surface_energy_J_per_m2": 1.78, "ceramic_surface_energy_mean_of_both_faces_J_per_m2": 2.71, "first_layer_above_highest_ceramic_atom_angstrom": 2.12, "first_layer_to_nearest_ceramic_atom": {"N–Al": {"least_angstrom": 2.0, "mean_angstrom": 2.59, "film_atoms": 12, "film_atoms_near_the_least": 6, "near_means_within_angstrom": 0.35}, "N–N": {"least_angstrom": 2.59, "mean_angstrom": 2.77, "film_atoms": 12, "film_atoms_near_the_least": 11, "near_means_within_angstrom": 0.35}, "Ti–Al": {"least_angstrom": 2.65, "mean_angstrom": 2.86, "film_atoms": 12, "film_atoms_near_the_least": 9, "near_means_within_angstrom": 0.35}, "Ti–N": {"least_angstrom": 2.1, "mean_angstrom": 2.64, "film_atoms": 12, "film_atoms_near_the_least": 7, "near_means_within_angstrom": 0.35}}, "in_the_top_angstrom_of_a_cell_of_the_bare_face": "2 N and 2 Al", "area_angstrom2": 106.9, "film_principal_strains": [0.0633, -0.0614], "angle_as_laid_between_film_shortest_in_plane_bond_and_face_shortest_repeat_degrees": 18.0, "k_mesh": [3, 3, 1], "electron_barrier_with_HSE06_edges_eV": 2.41, "ceramic_HSE06_gap_on_its_mesh_eV": 5.63, "barrier_range_over_the_middle_atoms_eV": 0.31, "barrier_definition": "The bulk's HSE06 conduction edge, lined up on the electrostatic potential at the slab's middle atoms, less the slab's r²SCAN+rVV10 Fermi level. The range is the span of those atoms' line-ups. That span is between single sites of a thin, relaxed slab, and isn't the mean's error. In 173 test designs the innermost atoms alone moved the mean by at most about 0.25 eV.", "bulk_HSE06_and_r2SCAN_edges_seconds_on_16_CPUs": 20, "structure_relaxed_by_PET_MAD": {"cell_angstrom": [[-10.749, 0.0, 0.0], [5.374, -9.945, 0.0], [0.0, 0.0, 27.292]], "elements": ["Al", "Al", "Al", "Al", "Al", "Al", "Al", "Al", "N", "N", "N", "N", "N", "N", "N", "N", "Al", "Al", "Al", "Al", "N", "N", "N", "N", "Al", "Al", "Al", "Al", "N", "N", "N", "N", "Al", "Al", "Al", "Al", "N", "N", "N", "N", "Al", "Al", "Al", "Al", "N", "N", "N", "N", "Al", "Al", "Al", "Al", "Al", "Al", "Al", "Al", "N", "N", "N", "N", "N", "N", "N", "N", "Al", "Al", "Al", "Al", "Al", "Al", "Al", "Al", "N", "N", "N", "N", "N", "N", "N", "N", "Al", "Al", "Al", "Al", "N", "N", "N", "N", "Al", "Al", "Al", "Al", "N", "N", "N", "N", "Ti", "Ti", "Ti", "Ti", "Ti", "Ti", "Ti", "Ti", "Ti", "Ti", "Ti", "Ti", "N", "N", "N", "N", "N", "N", "N", "N", "N", "N", "N", "N", "Ti", "Ti", "Ti", "Ti", "Ti", "Ti", "Ti", "Ti", "Ti", "Ti", "Ti", "Ti", "N", "N", "N", "N", "N", "N", "N", "N", "N", "N", "N", "N", "Ti", "Ti", "Ti", "Ti", "Ti", "Ti", "Ti", "Ti", "Ti", "Ti", "Ti", "Ti", "N", "N", "N", "N", "N", "N", "N", "N", "N", "N", "N", "N", "Ti", "Ti", "Ti", "Ti", "Ti", "Ti", "Ti", "Ti", "Ti", "Ti", "Ti", "Ti", "N", "N", "N", "N", "N", "N", "N", "N", "N", "N", "N", "N"], "positions_angstrom": [[-0.736, -5.057, 5.665], [-6.111, -5.057, 5.665], [-0.736, -0.084, 5.665], [-6.111, -0.084, 5.665], [-4.64, -2.571, 5.665], [0.734, -2.571, 5.665], [0.734, -7.544, 5.665], [-4.64, -7.544, 5.665], [-0.895, -1.849, 5.5], [-6.269, -1.849, 5.5], [-6.269, -6.821, 5.5], [-0.895, -6.821, 5.5], [-4.481, -4.335, 5.5], [0.893, -4.335, 5.5], [0.893, -9.308, 5.5], [-4.481, -9.308, 5.5], [-3.575, -4.956, 6.987], [1.8, -4.956, 6.987], [1.8, -9.928, 6.987], [-3.575, -9.928, 6.987], [-3.582, -1.881, 7.018], [-8.956, -1.881, 7.018], [1.793, -6.853, 7.018], [-3.582, -6.853, 7.018], [-1.8, -2.469, 6.987], [-7.175, -2.469, 6.987], [3.574, -7.442, 6.987], [-1.8, -7.442, 6.987], [-1.794, -4.367, 7.019], [-7.168, -4.367, 7.019], [3.581, -9.339, 7.019], [-1.794, -9.339, 7.019], [-0.896, -4.969, 8.59], [-6.27, -4.969, 8.59], [4.479, -9.942, 8.59], [-0.896, -9.942, 8.59], [-0.896, -1.894, 8.59], [-6.27, -1.894, 8.59], [-6.27, -6.867, 8.59], [-0.896, -6.867, 8.59], [-4.479, -2.483, 8.59], [0.896, -2.483, 8.59], [0.896, -7.456, 8.59], [-4.479, -7.456, 8.59], [-4.479, -4.38, 8.59], [0.896, -4.38, 8.59], [0.896, -9.353, 8.59], [-4.479, -9.353, 8.59], [-3.556, -4.992, 10.107], [1.771, -4.957, 10.148], [1.803, -9.93, 10.147], [-3.592, -9.956, 10.096], [-1.752, -2.475, 10.168], [-7.156, -2.455, 10.136], [3.53, -7.483, 10.11], [-1.792, -7.474, 10.098], [-3.533, -1.88, 10.12], [-8.961, -1.891, 10.166], [1.753, -6.865, 10.172], [-3.594, -6.9, 10.156], [-1.769, -4.372, 10.156], [-7.194, -4.354, 10.118], [3.601, -9.386, 10.188], [-1.795, -9.363, 10.133], [-0.895, -5.01, 11.708], [-6.255, -5.003, 11.574], [4.426, -9.943, 11.836], [-0.828, -9.849, 11.691], [-4.42, -2.524, 11.61], [0.962, -2.447, 11.782], [0.887, -7.407, 11.793], [-4.619, -7.528, 11.632], [-0.886, -1.946, 11.915], [-6.138, -1.813, 11.642], [-6.357, -6.872, 11.651], [-0.907, -6.865, 11.652], [-4.515, -4.39, 11.594], [0.893, -4.314, 11.766], [0.953, -9.337, 11.79], [-4.517, -9.432, 11.701], [-3.844, -5.068, 13.162], [2.009, -4.726, 13.205], [-3.451, -0.223, 13.192], [-8.665, -0.129, 12.914], [-3.565, -2.091, 13.203], [-8.578, -1.922, 13.206], [1.741, -6.575, 13.263], [-3.944, -6.904, 13.197], [-1.886, -2.872, 13.268], [-6.818, -2.533, 13.161], [3.455, -7.281, 13.207], [-2.154, -7.33, 12.946], [-2.009, -4.734, 13.197], [-6.924, -4.378, 13.168], [3.44, -9.165, 13.294], [-1.797, -9.099, 13.108], [-10.596, -10.316, 15.616], [-9.222, -12.642, 15.311], [-6.41, -11.052, 15.632], [-14.501, -9.458, 15.729], [-7.628, -15.148, 15.402], [-5.124, -13.61, 15.606], [-13.366, -11.959, 15.509], [-6.478, -17.886, 15.601], [-3.867, -16.348, 15.332], [-11.894, -14.5, 15.221], [-2.341, -18.701, 15.476], [-10.289, -16.936, 15.315], [-4.478, -18.296, 15.432], [-8.511, -10.671, 15.456], [-5.678, -9.04, 15.532], [-8.367, -17.364, 15.55], [-7.079, -13.054, 15.307], [-4.513, -11.53, 15.582], [-12.566, -9.948, 15.625], [-5.753, -15.738, 15.454], [-3.23, -14.144, 15.258], [-11.332, -12.352, 15.097], [-1.661, -16.62, 15.173], [-9.74, -14.79, 15.114], [-12.514, -9.967, 17.649], [-11.198, -12.449, 17.5], [-8.497, -10.723, 17.567], [-5.785, -8.998, 17.608], [-9.822, -14.826, 17.417], [-7.187, -13.208, 17.539], [-4.454, -11.593, 17.638], [-8.456, -17.266, 17.602], [-5.773, -15.708, 17.57], [-3.084, -14.105, 17.523], [-4.407, -18.189, 17.577], [-1.718, -16.521, 17.454], [-10.506, -10.339, 17.586], [-9.172, -12.784, 17.483], [-6.466, -11.128, 17.597], [-14.517, -9.469, 17.645], [-7.791, -15.249, 17.524], [-5.127, -13.641, 17.568], [-13.202, -12.015, 17.571], [-6.446, -17.786, 17.591], [-3.753, -16.148, 17.507], [-11.835, -14.477, 17.437], [-2.409, -18.597, 17.561], [-10.456, -16.902, 17.491], [-10.488, -10.314, 19.68], [-9.144, -12.8, 19.68], [-6.457, -11.142, 19.68], [-14.518, -9.485, 19.68], [-7.8, -15.286, 19.68], [-5.113, -13.629, 19.68], [-13.175, -11.971, 19.68], [-6.457, -17.773, 19.68], [-3.77, -16.115, 19.68], [-11.831, -14.458, 19.68], [-2.426, -18.601, 19.68], [-10.488, -16.944, 19.68], [-4.441, -18.187, 19.68], [-8.472, -10.728, 19.68], [-5.785, -9.07, 19.68], [-8.472, -17.358, 19.68], [-7.128, -13.214, 19.68], [-4.441, -11.557, 19.68], [-12.503, -9.899, 19.68], [-5.785, -15.701, 19.68], [-3.098, -14.043, 19.68], [-11.159, -12.386, 19.68], [-1.754, -16.53, 19.68], [-9.816, -14.872, 19.68], [-12.503, -9.899, 21.792], [-11.159, -12.386, 21.792], [-8.472, -10.728, 21.792], [-5.785, -9.07, 21.792], [-9.816, -14.872, 21.792], [-7.128, -13.214, 21.792], [-4.441, -11.557, 21.792], [-8.472, -17.358, 21.792], [-5.785, -15.701, 21.792], [-3.098, -14.043, 21.792], [-4.441, -18.187, 21.792], [-1.754, -16.53, 21.792], [-10.488, -10.314, 21.792], [-9.144, -12.8, 21.792], [-6.457, -11.142, 21.792], [-14.518, -9.485, 21.792], [-7.8, -15.286, 21.792], [-5.113, -13.629, 21.792], [-13.175, -11.971, 21.792], [-6.457, -17.773, 21.792], [-3.77, -16.115, 21.792], [-11.831, -14.458, 21.792], [-2.426, -18.601, 21.792], [-10.488, -16.944, 21.792]]}, "structure_relaxed_by_DFT": {"cell_angstrom": [[-10.749, 0.0, 0.0], [5.374, -9.945, 0.0], [0.0, 0.0, 27.292]], "elements": ["Al", "Al", "Al", "Al", "Al", "Al", "Al", "Al", "N", "N", "N", "N", "N", "N", "N", "N", "Al", "Al", "Al", "Al", "N", "N", "N", "N", "Al", "Al", "Al", "Al", "N", "N", "N", "N", "Al", "Al", "Al", "Al", "N", "N", "N", "N", "Al", "Al", "Al", "Al", "N", "N", "N", "N", "Al", "Al", "Al", "Al", "Al", "Al", "Al", "Al", "N", "N", "N", "N", "N", "N", "N", "N", "Al", "Al", "Al", "Al", "Al", "Al", "Al", "Al", "N", "N", "N", "N", "N", "N", "N", "N", "Al", "Al", "Al", "Al", "N", "N", "N", "N", "Al", "Al", "Al", "Al", "N", "N", "N", "N", "Ti", "Ti", "Ti", "Ti", "Ti", "Ti", "Ti", "Ti", "Ti", "Ti", "Ti", "Ti", "N", "N", "N", "N", "N", "N", "N", "N", "N", "N", "N", "N", "Ti", "Ti", "Ti", "Ti", "Ti", "Ti", "Ti", "Ti", "Ti", "Ti", "Ti", "Ti", "N", "N", "N", "N", "N", "N", "N", "N", "N", "N", "N", "N", "Ti", "Ti", "Ti", "Ti", "Ti", "Ti", "Ti", "Ti", "Ti", "Ti", "Ti", "Ti", "N", "N", "N", "N", "N", "N", "N", "N", "N", "N", "N", "N", "Ti", "Ti", "Ti", "Ti", "Ti", "Ti", "Ti", "Ti", "Ti", "Ti", "Ti", "Ti", "N", "N", "N", "N", "N", "N", "N", "N", "N", "N", "N", "N"], "positions_angstrom": [[-0.736, -5.057, 5.665], [-6.111, -5.057, 5.665], [-0.736, -0.084, 5.665], [-6.111, -0.084, 5.665], [-4.64, -2.571, 5.665], [0.734, -2.571, 5.665], [0.734, -7.544, 5.665], [-4.64, -7.544, 5.665], [-0.895, -1.849, 5.5], [-6.269, -1.849, 5.5], [-6.269, -6.821, 5.5], [-0.895, -6.821, 5.5], [-4.481, -4.335, 5.5], [0.893, -4.335, 5.5], [0.893, -9.308, 5.5], [-4.481, -9.308, 5.5], [-3.575, -4.956, 6.987], [1.8, -4.956, 6.987], [1.8, -9.928, 6.987], [-3.575, -9.928, 6.987], [-3.582, -1.881, 7.018], [-8.956, -1.881, 7.018], [1.793, -6.853, 7.018], [-3.582, -6.853, 7.018], [-1.8, -2.469, 6.987], [-7.175, -2.469, 6.987], [3.574, -7.442, 6.987], [-1.8, -7.442, 6.987], [-1.794, -4.367, 7.019], [-7.168, -4.367, 7.019], [3.581, -9.339, 7.019], [-1.794, -9.339, 7.019], [-0.896, -4.969, 8.59], [-6.27, -4.969, 8.59], [4.479, -9.942, 8.59], [-0.896, -9.942, 8.59], [-0.896, -1.894, 8.59], [-6.27, -1.894, 8.59], [-6.27, -6.867, 8.59], [-0.896, -6.867, 8.59], [-4.479, -2.483, 8.59], [0.896, -2.483, 8.59], [0.896, -7.456, 8.59], [-4.479, -7.456, 8.59], [-4.479, -4.38, 8.59], [0.896, -4.38, 8.59], [0.896, -9.353, 8.59], [-4.479, -9.353, 8.59], [-3.554, -4.989, 10.116], [1.769, -4.954, 10.157], [1.798, -9.929, 10.159], [-3.586, -9.954, 10.114], [-1.75, -2.47, 10.174], [-7.158, -2.449, 10.143], [3.531, -7.484, 10.115], [-1.793, -7.474, 10.109], [-3.531, -1.876, 10.102], [-8.96, -1.889, 10.141], [1.756, -6.863, 10.158], [-3.593, -6.895, 10.141], [-1.771, -4.365, 10.137], [-7.198, -4.351, 10.102], [3.599, -9.384, 10.171], [-1.791, -9.36, 10.124], [-0.885, -4.999, 11.695], [-6.254, -5.002, 11.569], [4.432, -9.942, 11.834], [-0.839, -9.835, 11.714], [-4.426, -2.511, 11.604], [0.969, -2.422, 11.779], [0.883, -7.41, 11.793], [-4.611, -7.53, 11.637], [-0.889, -1.943, 11.877], [-6.14, -1.8, 11.619], [-6.351, -6.87, 11.634], [-0.896, -6.848, 11.624], [-4.524, -4.374, 11.574], [0.892, -4.296, 11.75], [0.957, -9.337, 11.787], [-4.512, -9.428, 11.69], [-3.869, -5.056, 13.164], [2.007, -4.728, 13.205], [-3.452, -0.214, 13.229], [-8.707, -0.063, 13.026], [-3.553, -2.076, 13.166], [-8.567, -1.892, 13.159], [1.749, -6.574, 13.226], [-3.947, -6.881, 13.177], [-1.895, -2.873, 13.254], [-6.826, -2.534, 13.144], [3.462, -7.282, 13.201], [-2.119, -7.23, 13.005], [-2.029, -4.735, 13.145], [-6.936, -4.37, 13.133], [3.457, -9.169, 13.271], [-1.795, -9.033, 13.105], [-10.611, -10.3, 15.57], [-9.24, -12.626, 15.294], [-6.428, -11.042, 15.581], [-14.536, -9.442, 15.688], [-7.629, -15.168, 15.362], [-5.122, -13.574, 15.556], [-13.356, -11.858, 15.451], [-6.515, -17.909, 15.518], [-3.903, -16.371, 15.298], [-11.92, -14.503, 15.21], [-2.331, -18.694, 15.458], [-10.305, -16.94, 15.284], [-4.496, -18.276, 15.402], [-8.523, -10.657, 15.416], [-5.709, -9.026, 15.513], [-8.408, -17.379, 15.541], [-7.097, -13.052, 15.255], [-4.534, -11.532, 15.543], [-12.583, -9.94, 15.601], [-5.752, -15.713, 15.423], [-3.25, -14.134, 15.22], [-11.345, -12.34, 15.048], [-1.671, -16.598, 15.146], [-9.751, -14.776, 15.083], [-12.525, -9.935, 17.619], [-11.214, -12.453, 17.428], [-8.523, -10.731, 17.525], [-5.804, -8.983, 17.588], [-9.844, -14.814, 17.346], [-7.202, -13.233, 17.484], [-4.47, -11.587, 17.593], [-8.459, -17.23, 17.562], [-5.782, -15.707, 17.52], [-3.1, -14.119, 17.472], [-4.423, -18.165, 17.543], [-1.732, -16.501, 17.406], [-10.523, -10.325, 17.538], [-9.189, -12.782, 17.445], [-6.49, -11.131, 17.543], [-14.54, -9.466, 17.603], [-7.814, -15.248, 17.484], [-5.137, -13.634, 17.514], [-13.22, -12.006, 17.518], [-6.463, -17.77, 17.543], [-3.765, -16.134, 17.466], [-11.849, -14.464, 17.401], [-2.429, -18.591, 17.521], [-10.476, -16.894, 17.46], [-10.504, -10.31, 19.634], [-9.161, -12.796, 19.634], [-6.474, -11.138, 19.634], [-14.535, -9.481, 19.634], [-7.817, -15.282, 19.634], [-5.13, -13.625, 19.634], [-13.192, -11.967, 19.634], [-6.474, -17.768, 19.634], [-3.786, -16.111, 19.634], [-11.848, -14.453, 19.634], [-2.443, -18.597, 19.634], [-10.504, -16.94, 19.634], [-4.458, -18.183, 19.634], [-8.489, -10.724, 19.634], [-5.802, -9.066, 19.634], [-8.489, -17.354, 19.634], [-7.145, -13.21, 19.634], [-4.458, -11.553, 19.634], [-12.52, -9.895, 19.634], [-5.802, -15.696, 19.634], [-3.114, -14.039, 19.634], [-11.176, -12.381, 19.634], [-1.771, -16.525, 19.634], [-9.833, -14.868, 19.634], [-12.52, -9.895, 21.747], [-11.176, -12.381, 21.747], [-8.489, -10.724, 21.747], [-5.802, -9.066, 21.747], [-9.832, -14.868, 21.747], [-7.145, -13.21, 21.747], [-4.458, -11.553, 21.747], [-8.489, -17.354, 21.747], [-5.802, -15.696, 21.747], [-3.114, -14.039, 21.747], [-4.458, -18.183, 21.747], [-1.771, -16.525, 21.747], [-10.504, -10.31, 21.747], [-9.161, -12.796, 21.747], [-6.474, -11.138, 21.747], [-14.535, -9.481, 21.747], [-7.817, -15.282, 21.747], [-5.13, -13.625, 21.747], [-13.192, -11.967, 21.747], [-6.474, -17.768, 21.747], [-3.786, -16.111, 21.747], [-11.848, -14.453, 21.747], [-2.443, -18.597, 21.747], [-10.504, -16.94, 21.747]]}, "run_times": ["search of a film's placings with PET-MAD (192 atoms): 107 s on 16 vCPUs (Intel Xeon).", "r²SCAN+rVV10 relaxation of a slab, 5 runs (96 to 192 atoms): 56 to 947 s each on 16 vCPUs (AMD EPYC, Intel Xeon).", "r²SCAN+rVV10 levels of a slab (192 atoms): 107 s on 16 vCPUs (Intel Xeon)."]}